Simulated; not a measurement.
{"title": "NF₃ breaking its N–F bond, on bare Co(0001)", "sort": "an etchant's dissociation", "process": "chemical etching, by neutral molecules or atoms in a vacuum, with no ions, light or solvent", "equation": "the surface + NF₃(g) → 2 F (each on 3 Co) + NF (on 3 Co)", "notation": "A star marks an atom that is bound to the rest of the solid, a dot a dangling bond, and (g) one molecule or atom in the gas.", "surface": "bare Co(0001).", "molecules": ["NF₃, nitrogen trifluoride"], "series": [{"series": "A molecule breaks one of its bonds on a bare surface (the surface: bare Co(0001))", "what_changes": "the etchant", "here": "NF₃"}, {"series": "A molecule breaks one of its bonds on a bare surface (the etchant: NF₃)", "what_changes": "the surface and its site", "here": "bare Co(0001)"}], "method": {"slab": "The slab was cut from the bulk crystal, with 4 atomic layers. The lowest 2 are held at the bulk's places. For this record DFT relaxed all but the 32 held atoms of the slab's 64 (Co₆₄), in a periodic cell of 9.85 by 9.85 Å at 120° (0.84 nm²) that is 22.5 Å high.", "dft": "Plane-wave PAW DFT, with a cutoff of 570 eV (around which the plane waves fade out), a 3×3 mesh of k-points shifted from Γ by 0.5 and 0.5 of a step, Gaussian smearing of 0.2 eV and a dipole correction. Each gas is one molecule in a box, at the same cutoff. Structures were converged on r²SCAN+rVV10's own forces, to 0.03 eV/Å unless a doubt says otherwise, by our optimiser, in which a learned potential only chooses the next point. Each energy is then a single point with a search for lower electronic states, magnetic ones included. That search keeps the metal's magnetic order.", "search": "Paths were searched with the potential PET-MAD (PET-MAD-S 1.6, learned from r²SCAN without spin), with D3(BJ) added. From 2 choices of reacting atoms it relaxed 151 poses with the bonds half made, tried to climb from 25 of them to saddles, and drove the bonds from 10 other starts, and found 20 paths, repeats included. The choices were of these sorts: with only F drawn to Co; with F drawn to Co and N to Co. 3 of the lowest paths were then tried in DFT. The record gives one that runs downhill from the gas if there is one, and otherwise the lowest, preferring those without side reactions. Each saddle has a negative curvature in DFT, and was followed down on both sides. A lower path, or another reaction altogether, may exist. Any barrier between the gas and the path's start wasn't searched for in DFT. Beside those counts, a second search from 38 new starts, with another learned potential, offered DFT no further path. The lowest product was sought from poses of the whole gas, and then by 1111 relaxations in another learned potential, with the fragments set down at random sites or as in like cases' products. DFT relaxed 7 of the forms that those searches gave. The times that are listed leave out those searches' runs on the potentials.", "zero_point_terms": "They are harmonic, from the vibrations of 5 atoms at and around the reacting bonds, with all the others held.", "warnings": "The optimiser's points go through the program's interface for dynamics, which can warn of a trajectory's energy whenever the search jumps to an unrelated structure. A real change of electronic state at a given structure shows against its single point, and is then listed as a doubt."}, "known_errors": ["This sort of step hasn't been checked against measurements. Where 17 saddles from the same search were set against experiments, mostly for small molecules on silicon and metals, r²SCAN+rVV10's energy from the gas was off by 0.38 eV on average (70% of their mean size), and too low in 16. In a related check of 14 measured bonds of H, O, Cl and I atoms to metals, r²SCAN+rVV10 overbound by a mean 12% (28% in the four with a halogen), where RPBE erred by 5%.", "In a random 44 steps with a whole barrier, a harder search from another seed moved that by a mean 0.04 eV (3%), and lowered no highest saddle by over 0.05 eV, but in two it found only a barrier 0.3 or 0.5 eV (5 or 48%) higher. Of eight with a partial or stray path, it lowered one by 1.05 eV (75% of those barriers' mean). Of 11 with no barrier, it gave a saddle in one. ", "Energies are electronic ones, extrapolated to no smearing, with no zero-point, thermal or entropy terms and no spin–orbit coupling. They hold for this slab and coverage, and the slab's size wasn't varied for this case."], "doubts": ["Some of these results are doubtful; see the notes after them."], "reacting_bonds": {"mechanism_searched": "One N–F bond parts. The halves were drawn towards open atoms of the surface, but are free to end anywhere, or to part further.", "site_and_mechanism": "with only F drawn to Co", "bonds_to_break": ["F66–N65"], "pairs_that_the_search_drew_together": ["Co49–F66"]}, "outcome": "One saddle was found on the path. The lowest product found with the same fragments as the path's end is another form of 2 F (each on 3 Co) + NF (on 3 Co). DFT also met a lower product, in which more of the gas's bonds have parted, for a reaction energy of -9.16 eV in r²SCAN+rVV10. A separate search gave no usable product with just one of the gas's bonds parted.", "values": [{"quantity": "barrier", "definition": "The energy of the saddle less that of the path's start.", "eV": {"r²SCAN+rVV10": 0.03, "rev-vdW-DF2": -0.04, "RPBE": 0.02}, "agreement": "The slab's 2 methods with dispersion lie on both sides of zero, and span 0.07 eV.", "zero_point_term_to_add_eV": {"r²SCAN+rVV10": -0.04}}, {"quantity": "saddle's energy from the gas", "definition": "The energy of the saddle less that of the reactants apart. It's negative where the saddle lies below the gas's level.", "eV": {"r²SCAN+rVV10": -0.37, "rev-vdW-DF2": -0.32, "RPBE": 0.39}, "zero_point_term_to_add_eV": {"r²SCAN+rVV10": -0.04}}, {"quantity": "reverse barrier", "definition": "The energy of the saddle less that of the path's end.", "eV": {"r²SCAN+rVV10": 6.26, "rev-vdW-DF2": 5.31, "RPBE": 4.91}, "agreement": "The slab's 2 methods with dispersion span 0.95 eV, or 15% of r²SCAN+rVV10's value.", "zero_point_term_to_add_eV": {"r²SCAN+rVV10": -0.02}}, {"quantity": "largest rise", "definition": "Each method's own largest rise from one state to a later one, between the reactants and the products, among the states that it calculated. In r²SCAN+rVV10 it's from the path's start to the saddle.", "eV": {"r²SCAN+rVV10": 0.03, "rev-vdW-DF2": 0.0, "RPBE": 0.39}, "agreement": "The slab's 2 methods with dispersion span 0.03 eV.", "zero_point_term_to_add_eV": {"r²SCAN+rVV10": -0.04}}, {"quantity": "adsorption energy", "definition": "The energy of the path's start less that of the reactants apart. It's negative where the gas binds, before it reacts. Only places near the reacting sites were searched.", "eV": {"r²SCAN+rVV10": -0.4, "rev-vdW-DF2": -0.28, "RPBE": 0.37}, "zero_point_term_to_add_eV": {"r²SCAN+rVV10": -0.01}}, {"quantity": "reaction energy", "definition": "The energy of the path's end less that of the reactants apart. It's negative where the step releases energy. The product is the minimum in which this path ends, and may not be the lowest.", "eV": {"r²SCAN+rVV10": -6.63, "rev-vdW-DF2": -5.63, "RPBE": -4.53}, "zero_point_term_to_add_eV": {"r²SCAN+rVV10": -0.02}}, {"quantity": "reaction energy to the lowest product found", "definition": "The energy of splitting into the same fragments, to the lowest product of a separate search over sites and conformers, which a learned potential proposed and DFT relaxed. No path to that product was calculated. This case's series take this value. In it N65 is bonded to F68, Co53, Co52 and Co49; F66 is bonded to Co62, Co50 and Co51; F67 is bonded to Co56, Co55 and Co51.", "eV": {"r²SCAN+rVV10": -6.69, "rev-vdW-DF2": -5.69, "RPBE": -4.57}}], "rate_constants": {"about": "log₁₀ of rates in s⁻¹ over one saddle at one site, by harmonic transition-state theory. Each takes its method's energies, and r²SCAN+rVV10's quantum vibrations of the atoms that the zero-point terms cover, with those under 50 cm⁻¹ raised to that. The spread is that of the methods with dispersion. It isn't the whole error, since tunnelling, other paths, anharmonic motion and the other atoms' entropy are left out. None is given where a barrier is too low for the theory, or from a molecule that the method binds by under 3kT. They haven't been checked against measurements, and aren't rates of growth or etching.", "tables": [{"of": "From the gas over the saddle. It's for a free site and an ideal gas at 1 Torr, and holds while adsorbed molecules mostly desorb again. None is given where they would mostly fill the site.", "rates": [{"celsius": 600, "log10_per_second": {"r²SCAN+rVV10": 4.2, "rev-vdW-DF2": 3.9, "RPBE": -0.1}, "spread_in_decades": 0.3}]}, {"of": "Backwards from the path's end over the saddle.", "rates": [{"celsius": 25, "log10_per_second": {"r²SCAN+rVV10": -92.0, "rev-vdW-DF2": -75.9, "RPBE": -69.1}, "spread_in_decades": 16.1}, {"celsius": 250, "log10_per_second": {"r²SCAN+rVV10": -46.4, "rev-vdW-DF2": -37.2, "RPBE": -33.4}, "spread_in_decades": 9.2}, {"celsius": 600, "log10_per_second": {"r²SCAN+rVV10": -22.2, "rev-vdW-DF2": -16.7, "RPBE": -14.4}, "spread_in_decades": 5.5}]}]}, "notes": ["In the potential, 2 of the 20 paths that were found reached the product with no saddle."], "states": {"about": "All of these are r²SCAN+rVV10's, unless a key names another method. An atom's number is its place in the cell, and a bonded neighbour is any atom within about 1.3 times the sum of the covalent radii, which at a saddle can be a mere contact. Energies count from the surface before the step, with any arriving gas far away. An imaginary wavenumber is from DFT's curvature along a direction that the optimiser's model gave, so its size is a lower limit. Atoms' moments are Hirshfeld's. Where a molecule has no bound empty level, its LUMO is a state of its box. A d band's centre is taken from 10 eV below the Fermi level to 5 eV above. The dipole is the whole cell's, and is positive where its positive end is on top.", "in_order": [{"state": "the surface before the step", "is": "a minimum", "bonded_neighbours_Å": {"Co49": "9 Co at 2.39 to 2.46"}, "bader_charges_e": {"Co49": -0.02}, "moments_muB": {"cell": 114.56, "Co49": 1.8}, "work_function_eV": 5.11, "d_band_centres_from_the_fermi_level_eV": {"Co49": -1.72}, "cell's_moment_by_method_muB": {"r²SCAN+rVV10": 114.6, "rev-vdW-DF2": 106.6, "RPBE": 107.5}, "dipole_e_Å": 0.02}, {"state": "the arriving gas", "is": "a molecule of NF₃", "lengths_Å": {"F66–N65": 1.38}, "bonded_neighbours_Å": {"N65": "F67 1.38, F68 1.38, F66 1.38", "F66": "N65 1.38"}, "bader_charges_e": {"N65": 0.88, "F66": -0.29}, "homo_lumo_gap_eV": {"r²SCAN+rVV10": 8.08}}, {"state": "the path's start", "is": "a minimum", "energy_eV": -0.4, "lengths_Å": {"F66–N65": 1.4, "Co49–F66": 3.62}, "bonded_neighbours_Å": {"Co49": "9 Co at 2.37 to 2.49", "N65": "F68 1.40, F67 1.40, F66 1.40, Co52 1.98", "F66": "N65 1.40"}, "bader_charges_e": {"Co49": -0.01, "N65": 0.69, "F66": -0.29, "sum over the atoms from the gas": -0.18}, "moments_muB": {"cell": 114.56, "Co49": 1.82, "N65": -0.03, "F66": -0.01}, "work_function_eV": 4.89, "dipole_e_Å": 0.13, "other_bonds_since_the_reactants": "Co52–N65 formed"}, {"state": "the saddle", "is": "a saddle", "energy_eV": -0.37, "lengths_Å": {"F66–N65": 1.52, "Co49–F66": 3.39}, "imaginary_wavenumber_per_cm": 239, "bonded_neighbours_Å": {"Co49": "9 Co at 2.37 to 2.51", "N65": "F67 1.39, F68 1.40, F66 1.52, Co52 1.87", "F66": "N65 1.52"}, "bader_charges_e": {"Co49": 0.0, "N65": 0.6, "F66": -0.35, "sum over the atoms from the gas": -0.32}, "moments_muB": {"cell": 114.53, "Co49": 1.83, "N65": -0.05, "F66": -0.03}, "work_function_eV": 5.07, "dipole_e_Å": 0.05, "other_bonds_since_the_reactants": "Co52–N65 formed"}, {"state": "the path's end", "is": "a minimum", "energy_eV": -6.63, "lengths_Å": {"F66–N65": 3.09, "Co49–F66": 3.41}, "bonded_neighbours_Å": {"Co49": "F68 2.01, 9 Co at 2.39 to 2.61", "N65": "F67 1.41, Co52 1.84, Co63 1.84, Co64 1.87", "F66": "Co60 1.98, Co61 2.04, Co64 2.07"}, "bader_charges_e": {"Co49": 0.24, "N65": -0.55, "F66": -0.7, "sum over the atoms from the gas": -2.27}, "moments_muB": {"cell": 116.47, "Co49": 1.95, "N65": 0.14, "F66": 0.12}, "work_function_eV": 5.63, "dipole_e_Å": -0.21, "other_bonds_since_the_reactants": "Co49–F68, Co50–F68, Co52–N65, Co60–F66, Co61–F66, Co61–F68, Co63–N65, Co64–N65 and 1 more formed, and N65–F68 parted"}]}, "structures": {"about": "Positions in Å of the reacting groups and the atoms that hold them, with the vacuum along +z. The minima and saddles are r²SCAN+rVV10's. The slab is periodic in its plane, so two bonded atoms may be printed a cell apart.", "the path's start": "Co49 1.22 0.73 11.97; Co50 4.92 -5.69 11.98; Co52 2.46 -1.42 12.19; Co60 -2.47 -1.42 11.98; Co61 -1.24 0.71 11.98; Co63 1.22 -3.57 11.97; Co64 -0.02 -1.42 11.98; N65 2.45 -1.42 14.17; F66 1.20 -1.52 14.81; F67 3.14 -2.45 14.82; F68 2.97 -0.30 14.82", "the saddle": "Co49 1.23 0.74 11.97; Co50 4.92 -5.68 11.98; Co52 2.47 -1.42 12.20; Co60 -2.47 -1.42 11.98; Co61 -1.24 0.72 11.98; Co63 1.22 -3.57 11.96; Co64 -0.01 -1.42 12.00; N65 2.29 -1.41 14.06; F66 0.85 -1.41 14.55; F67 2.77 -2.48 14.82; F68 2.76 -0.33 14.81", "the path's end": "Co49 1.31 0.73 12.06; Co50 4.93 -5.63 12.02; Co52 2.50 -1.41 12.12; Co60 -2.51 -1.46 12.03; Co61 -1.30 0.74 12.13; Co63 1.24 -3.59 12.13; Co64 0.02 -1.47 12.18; N65 1.33 -2.19 13.31; F66 -1.40 -0.75 13.52; F67 1.35 -2.20 14.72; F68 0.09 1.52 13.46"}, "notes_on_the_results": {"doubts": ["By the path's end, N65–F68 parted too. The search didn't ask for that, and the energies include it."]}, "run_times": ["search for the step's paths with the learned potential PET-MAD and D3(BJ) (68 atoms): 1,700 s on 16 vCPUs (Intel Xeon).", "starts for a second search with the learned potential PET-MAD and D3(BJ) (68 atoms): 174 s on 8 vCPUs (Intel Xeon).", "searches for saddles and their ends with a learned potential, and not DFT (68 atoms): 39 s on one shared H100.", "r²SCAN+rVV10 relaxation, with the learned potential PET-OMat choosing the steps (64 atoms): 376 s on 16 vCPUs (AMD EPYC).", "r²SCAN+rVV10 single point, with a search for lower electronic states, 13 runs (64 to 68 atoms): 301 to 1,061 s each on 16 vCPUs (AMD EPYC, AMD EPYC 9755, Intel Xeon, Intel Xeon 6975P-C).", "r²SCAN+rVV10 relaxation of a molecule in the DFT code, with the learned potential PET-MAD choosing the steps (4 atoms): 17 s on 8 vCPUs (AMD EPYC).", "r²SCAN+rVV10 single point of a molecule in the DFT code, with a search for lower electronic states (4 atoms): 14 s on 8 vCPUs (AMD EPYC).", "r²SCAN+rVV10 search for saddles and their ends in the DFT code, with the learned potential PET-MAD choosing the steps (68 atoms): 8,854 s on 16 vCPUs (Intel Xeon).", "r²SCAN+rVV10 relaxation, with the learned potential PET-MAD choosing the steps, 9 runs (68 atoms): 438 to 4,550 s each on 16 vCPUs (AMD EPYC, AMD EPYC 9755, Intel Xeon, Intel Xeon 6975P-C).", "rev-vdW-DF2 single point, with a search for lower electronic states, 2 runs (64 to 68 atoms): 251 to 346 s each on 16 vCPUs (AMD EPYC 9755, Intel Xeon).", "RPBE single point, with a search for lower electronic states, 2 runs (64 to 68 atoms): 192 to 319 s each on 16 vCPUs (AMD EPYC 9755, Intel Xeon).", "rev-vdW-DF2 single point of a molecule in the DFT code, with a search for lower electronic states (4 atoms): 11 s on 8 vCPUs (AMD EPYC).", "RPBE single point of a molecule in the DFT code, with a search for lower electronic states (4 atoms): 6 s on 8 vCPUs (AMD EPYC).", "rev-vdW-DF2 single points on 3 structures in the DFT code, with a search for lower electronic states (68 atoms): 756 s on 16 vCPUs (Intel Xeon).", "RPBE single points on 3 structures in the DFT code, with a search for lower electronic states (68 atoms): 1,031 s on 16 vCPUs (Intel Xeon).", "r²SCAN+rVV10 force constants by finite differences in the DFT code, 4 runs (64 to 68 atoms): 502 to 3,367 s each on 16 vCPUs (AMD EPYC, Intel Xeon).", "r²SCAN+rVV10 force constants by finite differences in the DFT code (4 atoms): 47 s on 8 vCPUs (AMD EPYC)."]}